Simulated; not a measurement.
{"formula": "BeGeSb2", "space_group": "I-42d", "property": "Mössbauer parameters", "of": {"nucleus": "121Sb"}, "method": {"name": "r²SCAN+rVV10", "program": "dft", "known_error": "In our tests its isomer shifts missed 16 measured ones by 0.5 mm/s on average, and its quadrupole couplings missed 83 measured ones of various elements, three of them Sb's, by 10% in the median."}, "notes": ["The parameters are for atoms at rest. Velocities are for the γ ray of 37.13 keV. The coupling is eQVzz, for the ground level's tabulated quadrupole moment Q of −543 mb (Stone, IAEA, INDC(NDS)-0833, 2021).", "The isomer shift is against InSb, from the density at the nucleus by a straight line that is fitted to the measured shifts of 16 sites. In our tests that line put InSb itself at +0.47 mm/s, and not at zero. How well it ranks similar crystals hasn't been tested.", "Spin–orbit coupling is left out, which can move the gradients at and beside Sb. In our tests it moved some heavy elements' by next to nothing, and Bi's in Bi₂Se₃ by over half.", "The remaining notes are on the crystal's structure and ground state.", "With spin–orbit coupling a gap in r²SCAN+rVV10 is usually too narrow, so it needn't be nearer the real one than the gap without."], "caution": "The crystal's structure or ground state is in some doubt; see the notes after the results.", "structure": {"cell": {"a": 5.845, "c": 11.744}, "sites": [["Be", "4a", 0, 0, 0], ["Ge", "4b", 0, 0, 0.5], ["Sb", "8d", 0.22, 0.25, 0.125]], "relaxed_in": "r²SCAN+rVV10", "starting_structure": "a calculated one from the Alexandria database"}, "values": {"sites": {"Sb": {"isomer_shift_mm_per_s": 0.49, "quadrupole_coupling_mm_per_s": 14.35, "Vzz_1e21_V_per_m2": -32.7, "asymmetry": 0.62, "Vzz_axis": "at 32° to its shortest bond (to Be)"}}}, "ground_state": {"method": "r²SCAN+rVV10", "program": "dft", "energy_above_hull_meV_per_atom": 15, "magnetic_order": "none"}, "notes_on_the_results": {"notes": ["By Löwdin's projections, Sb's valence shell holds 1.39 s and 3.20 p electrons, of which the p orbital along the axis of Vzz holds 1.24 electrons, and the two across it 0.98 each on average. These counts move charge from anions to cations, so they compare only between sites with like neighbours, and to about 0.03 electron. In our tests such counts followed large changes of a gradient, but not always those of about 10%. In a few test crystals an s electron was worth about −19 mm/s of shift, and a p electron +1.", "The remaining notes are on the crystal's structure and ground state.", "In r²SCAN+rVV10, a gap as narrow as this crystal's is often half the real one, or less."]}, "run_times": {"this_property": ["r²SCAN+rVV10 single point with electric field gradients (8 atoms, 200 k-points): 13 s on 4 vCPUs (AMD EPYC).", "r²SCAN+rVV10 single point (8 atoms, 200 k-points): 18 s on 4 vCPUs (AMD EPYC).", "Together these used 2.1 vCPU-minutes."]}}